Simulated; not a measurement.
{"material": "amorphous SiO₂/largely crystalline HfO₂ with an oxide layer of 75% Po and 25% Ra", "family": "dipole layers between amorphous silica and largely crystalline hafnia", "design": {"dopant": "Ra", "codopant": "Po", "share": 75}, "added_cations_1e14_per_cm2": {"Po": 5.44, "Ra": 1.81}, "method": "Learned potentials made this structure. NEP89 quenched the two films, and PET-MAD relaxed them, and then, with every mass set to 25 u, melted the middle of the stack at 5000 K, held it at 3200 K for 4.5 ps, cooled it to 1400 K in 9 ps and then to 100 K, and relaxed it. r²SCAN at 500 eV (PAW, Γ point, dipole correction) then relaxed it for up to 12 steps, towards 0.12 eV/Å. Atoms tagged 0 stayed where the potentials put them, and those tagged 2 moved as one body. The undoped stacks' and crystalline oxides' values were calculated beforehand in the DFT code, with the same PAW files. A threshold shift is the vacuum step of a blank, which is the same stack with a layer of HfO₂, less this stack's.", "check_against_measurements": "This method missed its check: for six elements, differences between mean shifts were 0.32 V off, where 0.25 was allowed and predicting no change gives 0.44. That supports a large change's direction, and not its size. The other quantities are unchecked. No measured shift was compared for Po. No measured shift was compared for Ra.", "limits": "There is no silicon channel, gate metal or fixed charge, and the layer was put at the interface by hand. The potentials have no explicit long-range electrostatics. PET-MAD's energies favour large dipoles more than r²SCAN's do, so it probably exaggerates differences between layers. The slab's free faces can set its gap. The melt's height is fixed by an assumed volume for each oxide, which the added thickness mostly repeats.", "note": "This is one small glass. Its step scatters from glass to glass by 0.6 to 1.2 V, depending on the layer, so only the mean of many is a prediction. A state's shares are as the DFT code divides it among the atoms, and another division would give other shares.", "zero_of_the_shifts": "The blank only adds HfO₂ to HfO₂, which should shift nothing, yet its vacuum step lies 0.26 ± 0.05 V from that of the stack with no layer, for an unknown cause. So the zero of these shifts is unsure by about that much, and those from the blank were mostly more negative than the measured ones.", "threshold_shift_of_all_cells_V": {"mean": -1.266, "standard_error": 0.074, "cells": 126, "mean_from_the_stack_with_no_layer": -0.997}, "r2SCAN": {"vacuum_step_hafnia_less_silica_eV": -1.673, "slab_gap_eV": 3.132, "highest_filled_state_shares": {"O": 0.95, "Si": 0.0, "Hf": 0.03, "Po": 0.02, "Ra": 0.0}, "lowest_empty_state_shares": {"O": 0.45, "Si": 0.02, "Hf": 0.01, "Po": 0.51, "Ra": 0.01}, "threshold_shift_V": -0.33, "largest_force_left_eV_per_angstrom": 0.105, "dopants": {"Po": {"effective_coordination_number": 3.86, "oxygen_bond_angstrom": 2.091, "share_of_its_oxygens_on_Si": 0.43, "share_of_its_oxygens_on_Hf": 0.52}, "Ra": {"effective_coordination_number": 6.14, "oxygen_bond_angstrom": 2.801, "share_of_its_oxygens_on_Si": 0.69, "share_of_its_oxygens_on_Hf": 0.31}}, "Si_O_Si_bridges": 38, "oxygens_on_one_Si": 21, "O_O_bonds": 0}, "structure_from_the_learned_potentials": {"cell_angstrom": [10.5, 10.5, 31.0], "elements": "O O Si O Si Si Si O O O O Si O O O O O O O Si O Si O Si O Si Si O O Si O Si O O O O O Si O O Si O Si Si O O Si O O O O Si Si O O O Si O Si O O O O O O O O Si O Si Si O Hf O O Hf O Hf O O Hf O Hf O O O O O Hf Hf O O Hf O O O O Hf O O Hf O O O O O O O Hf Hf O O O O Hf O Hf O Hf Hf O O Hf Hf Hf O O Hf O O Hf O Hf O O O O Hf O Hf O O O O O O O O O Po O Po O O Ra Po O Ra O Po O O Po O O Po", "tags": "0111000110110110100101010110110110111100010001011111101100011000100111012211111112222121122112112121121111221221212222211222112122222111221121211111111111111111111111", "positions_angstrom": [[1.367, 3.552, 9.484], [0.716, 4.11, 14.338], [8.851, 2.101, 11.024], [0.63, 4.538, 11.78], [2.68, 0.043, 7.688], [1.785, 3.06, 7.987], [7.221, 2.867, 6.372], [4.175, 0.529, 11.866], [8.85, 4.749, 13.421], [1.906, 1.447, 7.92], [2.999, 4.648, 20.482], [4.672, 9.538, 12.216], [5.672, 4.278, 9.075], [10.277, 6.007, 20.475], [5.104, 6.91, 15.638], [3.459, 10.0, 9.034], [4.992, 4.156, 21.902], [0.466, 3.497, 7.062], [2.461, 7.602, 9.014], [1.39, 5.43, 20.501], [6.526, 1.433, 5.971], [0.306, 9.816, 16.865], [8.234, 2.994, 7.724], [10.32, 10.1, 10.959], [9.153, 5.465, 6.994], [7.492, 10.047, 11.002], [3.344, 1.978, 18.086], [6.089, 9.77, 7.205], [9.924, 1.093, 10.338], [3.365, 1.776, 12.505], [8.081, 5.749, 9.313], [2.77, 5.102, 17.89], [2.231, 5.195, 16.325], [5.876, 3.805, 6.585], [3.251, 3.572, 18.086], [1.114, 9.601, 15.381], [6.513, 5.092, 11.429], [1.939, 3.964, 10.932], [10.291, 7.312, 8.308], [7.688, 7.738, 7.783], [4.943, 3.433, 7.896], [1.51, 5.53, 18.822], [8.811, 6.591, 8.115], [9.366, 3.856, 6.842], [3.839, 0.305, 6.541], [3.886, 8.494, 11.184], [5.399, 0.698, 6.937], [3.087, 5.014, 10.983], [9.613, 2.548, 12.464], [4.922, 1.225, 15.363], [4.522, 8.952, 13.675], [10.238, 4.045, 13.009], [7.063, 4.627, 9.997], [5.242, 8.067, 8.995], [8.151, 3.377, 10.352], [10.316, 6.084, 15.963], [3.756, 8.474, 9.566], [8.5, 3.417, 5.453], [6.584, 8.789, 8.372], [2.34, 2.464, 11.499], [2.633, 1.459, 16.744], [1.533, 9.385, 7.392], [3.312, 3.668, 7.685], [7.314, 9.8, 9.421], [7.58, 1.126, 11.407], [0.505, 9.265, 9.785], [5.182, 1.82, 8.127], [9.312, 6.998, 16.858], [7.971, 7.215, 15.892], [0.68, 4.721, 15.891], [1.046, 8.33, 8.571], [2.523, 1.282, 13.85], [8.341, 9.682, 24.013], [4.843, 0.617, 25.54], [4.404, 2.905, 13.125], [1.259, 10.452, 20.049], [1.307, 1.616, 21.544], [5.0, 5.359, 20.139], [9.042, 9.69, 14.205], [4.626, 1.713, 21.461], [10.018, 2.722, 21.303], [10.088, 5.549, 23.732], [1.336, 4.43, 24.017], [3.091, 0.294, 23.728], [3.089, 5.541, 23.722], [8.323, 6.852, 21.544], [10.091, 0.299, 23.72], [1.345, 9.954, 18.052], [9.416, 2.398, 17.863], [6.591, 7.017, 25.114], [1.339, 0.616, 25.541], [1.321, 9.344, 21.886], [2.939, 2.825, 21.424], [1.336, 3.058, 25.491], [6.576, 4.078, 19.851], [9.892, 8.491, 17.074], [4.836, 3.059, 25.495], [8.348, 5.405, 19.97], [3.088, 3.015, 23.535], [6.661, 9.992, 16.129], [6.656, 2.852, 21.465], [8.338, 5.869, 25.547], [8.313, 9.35, 21.87], [4.91, 1.452, 18.078], [9.455, 3.64, 19.549], [10.044, 9.188, 19.98], [10.089, 8.272, 23.534], [6.59, 8.27, 23.53], [6.656, 7.983, 21.35], [10.09, 7.019, 25.119], [4.84, 5.868, 25.536], [4.734, 6.921, 21.403], [10.091, 3.023, 23.533], [7.977, 0.881, 18.115], [3.091, 7.014, 25.11], [3.09, 8.267, 23.526], [10.091, 1.766, 25.115], [6.592, 0.298, 23.723], [6.591, 1.764, 25.118], [6.614, 1.694, 16.621], [8.477, 1.538, 21.623], [8.341, 0.616, 25.541], [1.34, 9.681, 24.012], [3.09, 1.764, 25.119], [10.113, 7.853, 21.456], [0.222, 3.531, 16.835], [8.339, 8.311, 25.487], [3.164, 8.188, 21.488], [4.839, 8.309, 25.484], [8.342, 3.058, 25.489], [4.839, 4.426, 24.016], [6.591, 5.545, 23.725], [8.34, 4.433, 24.019], [1.737, 6.816, 21.342], [1.082, 4.211, 21.715], [8.332, 4.13, 21.858], [1.342, 8.309, 25.485], [4.841, 9.68, 24.012], [6.276, 9.396, 11.84], [8.392, 0.11, 20.076], [1.342, 5.868, 25.542], [10.151, 1.252, 19.608], [6.585, 3.019, 23.538], [7.801, 3.268, 17.175], [8.783, 6.235, 18.154], [2.966, 9.248, 19.87], [6.381, 5.047, 14.395], [4.93, 9.425, 21.879], [6.598, 6.574, 19.809], [7.153, 3.475, 13.348], [5.339, 3.531, 16.322], [7.275, 8.798, 14.697], [6.728, 9.284, 19.795], [10.076, 0.732, 16.512], [3.754, 9.239, 16.132], [0.152, 0.516, 14.196], [8.91, 9.367, 11.367], [4.455, 6.08, 12.651], [0.708, 10.198, 12.312], [3.606, 2.71, 15.212], [2.722, 1.549, 19.529], [4.143, 5.909, 18.27], [5.007, 0.169, 20.036], [7.553, 2.127, 14.811], [6.668, 1.277, 20.214], [6.221, 5.454, 16.442]]}, "structure_after_r2SCAN": {"cell_angstrom": [10.5, 10.5, 31.0], "elements": "O O Si O Si Si Si O O O O Si O O O O O O O Si O Si O Si O Si Si O O Si O Si O O O O O Si O O Si O Si Si O O Si O O O O Si Si O O O Si O Si O O O O O O O O Si O Si Si O Hf O O Hf O Hf O O Hf O Hf O O O O O Hf Hf O O Hf O O O O Hf O O Hf O O O O O O O Hf Hf O O O O Hf O Hf O Hf Hf O O Hf Hf Hf O O Hf O O Hf O Hf O O O O Hf O Hf O O O O O O O O O Po O Po O O Ra Po O Ra O Po O O Po O O Po", "tags": "0111000110110110100101010110110110111100010001011111101100011000100111012211111112222121122112112121121111221221212222211222112122222111221121211111111111111111111111", "positions_angstrom": [[1.367, 3.552, 9.484], [0.552, 4.055, 14.379], [8.813, 2.077, 11.046], [0.517, 4.44, 11.788], [2.68, 0.043, 7.688], [1.785, 3.06, 7.987], [7.221, 2.867, 6.372], [4.125, 0.525, 11.951], [8.726, 4.688, 13.397], [1.906, 1.447, 7.92], [2.772, 4.552, 20.515], [4.65, 9.528, 12.232], [5.672, 4.278, 9.075], [10.057, 5.938, 20.51], [4.762, 6.744, 15.697], [3.459, 10.0, 9.034], [4.774, 4.088, 21.935], [0.466, 3.497, 7.062], [2.461, 7.602, 9.014], [1.169, 5.357, 20.537], [6.526, 1.433, 5.971], [0.1, 9.754, 16.868], [8.234, 2.994, 7.724], [10.291, 10.074, 10.962], [9.153, 5.465, 6.994], [7.47, 10.03, 11.003], [3.114, 1.882, 18.099], [6.089, 9.77, 7.205], [9.894, 1.075, 10.366], [3.272, 1.764, 12.553], [8.081, 5.749, 9.313], [2.545, 5.02, 17.927], [2.0, 5.15, 16.371], [5.876, 3.805, 6.585], [2.984, 3.474, 18.08], [0.906, 9.52, 15.388], [6.491, 5.053, 11.448], [1.871, 3.938, 10.961], [10.291, 7.312, 8.308], [7.688, 7.738, 7.783], [4.943, 3.433, 7.896], [1.298, 5.469, 18.862], [8.811, 6.591, 8.115], [9.366, 3.856, 6.842], [3.839, 0.305, 6.541], [3.866, 8.506, 11.187], [5.399, 0.698, 6.937], [2.985, 5.016, 11.064], [9.526, 2.467, 12.524], [4.738, 1.174, 15.379], [4.563, 8.926, 13.695], [10.12, 3.982, 13.022], [7.055, 4.63, 10.01], [5.242, 8.067, 8.995], [8.145, 3.37, 10.375], [10.062, 6.016, 15.976], [3.756, 8.474, 9.566], [8.5, 3.417, 5.453], [6.584, 8.789, 8.372], [2.278, 2.43, 11.502], [2.421, 1.364, 16.746], [1.533, 9.385, 7.392], [3.312, 3.668, 7.685], [7.314, 9.8, 9.421], [7.537, 1.107, 11.406], [0.505, 9.265, 9.785], [5.182, 1.82, 8.127], [9.06, 6.952, 16.864], [7.72, 7.217, 15.911], [0.462, 4.673, 15.928], [1.046, 8.33, 8.571], [2.371, 1.276, 13.862], [8.115, 9.601, 24.045], [4.617, 0.537, 25.572], [4.266, 2.906, 13.212], [1.03, 10.366, 20.063], [1.086, 1.541, 21.58], [4.782, 5.276, 20.182], [8.838, 9.762, 14.168], [4.384, 1.641, 21.473], [9.795, 2.644, 21.344], [9.862, 5.469, 23.764], [1.111, 4.35, 24.049], [2.865, 0.213, 23.76], [2.863, 5.461, 23.754], [8.101, 6.788, 21.563], [9.865, 0.218, 23.752], [1.137, 9.861, 18.067], [9.214, 2.329, 17.899], [6.365, 6.937, 25.146], [1.113, 0.535, 25.573], [1.099, 9.275, 21.908], [2.713, 2.735, 21.463], [1.11, 2.977, 25.523], [6.351, 3.991, 19.878], [9.675, 8.434, 17.072], [4.61, 2.979, 25.527], [8.133, 5.337, 19.997], [2.863, 2.935, 23.567], [6.52, 9.965, 16.13], [6.432, 2.767, 21.493], [8.112, 5.789, 25.579], [8.09, 9.276, 21.894], [4.679, 1.364, 18.099], [9.241, 3.569, 19.583], [9.822, 9.106, 20.002], [9.864, 8.192, 23.566], [6.364, 8.19, 23.562], [6.428, 7.916, 21.37], [9.865, 6.939, 25.151], [4.614, 5.788, 25.568], [4.499, 6.856, 21.411], [9.865, 2.942, 23.565], [7.755, 0.829, 18.144], [2.865, 6.934, 25.142], [2.864, 8.187, 23.558], [9.866, 1.685, 25.147], [6.366, 0.218, 23.755], [6.365, 1.683, 25.15], [6.428, 1.656, 16.612], [8.262, 1.461, 21.662], [8.115, 0.536, 25.573], [1.114, 9.6, 24.044], [2.864, 1.684, 25.151], [9.886, 7.787, 21.489], [0.017, 3.473, 16.864], [8.114, 8.231, 25.519], [2.945, 8.129, 21.526], [4.613, 8.229, 25.516], [8.116, 2.977, 25.521], [4.614, 4.346, 24.048], [6.365, 5.465, 23.757], [8.114, 4.352, 24.051], [1.532, 6.745, 21.362], [0.85, 4.146, 21.748], [8.11, 4.055, 21.884], [1.116, 8.229, 25.517], [4.616, 9.6, 24.044], [6.251, 9.399, 11.846], [8.154, 0.041, 20.097], [1.116, 5.788, 25.574], [9.933, 1.175, 19.642], [6.359, 2.939, 23.57], [7.62, 3.2, 17.18], [8.544, 6.183, 18.167], [2.779, 9.212, 19.909], [6.29, 5.008, 14.441], [4.701, 9.368, 21.903], [6.373, 6.491, 19.841], [7.007, 3.49, 13.338], [5.11, 3.516, 16.352], [7.117, 8.816, 14.684], [6.493, 9.209, 19.82], [9.881, 0.68, 16.538], [3.6, 9.237, 16.195], [0.027, 0.446, 14.206], [8.882, 9.339, 11.36], [4.36, 6.118, 12.759], [0.63, 10.159, 12.35], [3.416, 2.634, 15.256], [2.501, 1.452, 19.544], [3.939, 5.78, 18.316], [4.765, 0.098, 20.05], [7.329, 2.101, 14.792], [6.436, 1.197, 20.254], [5.972, 5.41, 16.458]]}, "run_times": ["melt and quench of 2 cells with the learned potential PET-MAD, 64 runs (166 atoms): 2,063 to 6,003 s each on 4 vCPUs (AMD EPYC, Intel Xeon).", "r²SCAN relaxation, 128 runs (166 atoms): 557 to 3,109 s each on 16 vCPUs (AMD EPYC, Intel Xeon).", "HSE06 single point, 4 runs (166 atoms): 847 to 1,569 s each on 16 vCPUs (AMD EPYC, Intel Xeon)."]}